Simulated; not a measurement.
{"subject": "a clean grain boundary", "material": "Nb (bcc)", "boundary": "Σ49 (9-14)[11-2] symmetric tilt boundary", "method": "Plane-wave PAW DFT in our DFT code, at 0 K, without vibrations or spin–orbit coupling. The cell is a periodic bicrystal of 152 atoms, with two equivalent boundaries about 13 Å apart. r²SCAN relaxed its atoms (to 0.01 eV/Å, from a shaken start in place of the program's test for saddles) and its third vector, with the other two held at r²SCAN's bulk lattice. The boundary's energy is the bicrystal's excess over the perfect crystal, on the same k-points in the plane. The work of separation is the energy to part one boundary into two faces in the same repeat, so it has no plastic work and no larger reconstruction. The faces are as the cut leaves them, and may keep part of the boundary. r²SCAN relaxed the faces on a coarser mesh, and their energy is on the bicrystal's. The values in PBEsol and RPBE are single points on r²SCAN's structures, scaled evenly to each method's own bulk volume. The bicrystal's mesh has 32 k-points, a Gaussian smearing of 0.15 eV is extrapolated to none, and the smooth cutoff's middle is 450 eV in r²SCAN, 450 eV in PBEsol and 450 eV in RPBE. The search for lower electronic states was on for these energies.", "search": "Potentials only proposed the structures. 2,743 trials, many with annealing, varied the grains' slide and the boundary's number of atoms, in repeats of up to 2 coincidence cells. Most ran on the learned potential NEP89, and the learned potential PET-MAD ranked the best. The first two searches, which were independent, ended on the same energy. r²SCAN relaxed 7 candidates, and this is the lowest that ended soundly, or the simplest within 0.003 J/m² plus 0.7% of it. The cut is the weakest that the potential found among 123 flat and wavy ones, with the two weakest compared in r²SCAN.", "lab_check": "This sort missed its lab check, of clean boundaries in metals. The median of three of our higher-energy boundaries stood for a polycrystal. The energies were measured hot, and ours are at 0 K. Works of separation are unchecked.", "our_tests": "These are of samples from all our crystals. Of 62 boundaries searched again, about three times as long and from other seeds, 4 fell by 3 to 5% in energy and no other by over 1%. In 30, grains 1.7 times as thick changed the energy by 1.3% on average (at most 6.5%), and the excess volume by 0.03 Å (10% of its mean). Relaxing 13 again, with no symmetry and the program's own tolerances and test for saddles, left 12 within 0.5%, while one grain of the other transformed. On six, VASP's r²SCAN was within 3% of our DFT code's in the work of separation, and in the energy within 4%, or 0.003 J/m² for a twin of 0.02.", "doubts": ["Some of these results are doubtful; see the notes after them."], "geometry": {"relation": "The upper grain is the lower one turned by 180° about the boundary's normal.", "disorientation_deg": 43.6, "lower_grain's_directions": {"x": "[11-2]", "y": "[-1 11 5]"}, "r²SCAN_lattice_constants_A": [3.303, 3.303, 3.303], "in_series": ["symmetric tilt about [11-2], at 88.8° (the tilt angle, which is 0° on (1-10))"]}, "boundary_energy_J_m2": {"r²SCAN": 1.337, "PBEsol": 1.427, "RPBE": 1.28}, "work_of_separation_J_m2": {"r²SCAN": 3.56, "PBEsol": 3.76, "RPBE": 3.02}, "agreement": "The methods agree on the sign of the boundary's energy, and span 11% of r²SCAN's value. The methods agree on the sign of the work of separation, and span 21% of r²SCAN's value.", "r²SCAN_plain_faces": {"about": "r²SCAN relaxed the perfect crystal's slab, 14 Å thick or more and in its smallest repeat, at the flat cut on this plane that the potential found weakest. Where the grains' planes differ, it's the mean of their two slabs. The work to those faces is the work of that cleaving less the boundary's energy.", "work_of_cleaving_the_perfect_crystal_J_m2": 4.91, "work_of_separation_to_those_faces_J_m2": 3.57}, "r²SCAN_form": {"about": "A bond joins atoms within 3.99 Å. An atom is disturbed if its nearest shells, of twelve or more atoms, lie, as a root mean square, over a tenth of the shortest bond from their places in either grain. A hole's radius is the distance from its middle to the nearest nucleus. Counts are for one boundary.", "excess_volume_A3_per_A2": 0.21, "repeat_in_coincidence_cells": 2, "repeat's_area_A2": 108.0, "the_boundary's_plane_is": "no mirror or glide plane", "disturbed_atoms_per_nm2": 36.1, "net_bonds_missing_per_nm2": 6.5, "bonds_cut_in_separation_per_nm2": 52.8, "shortest_distances_A": {"bicrystal": {"Nb–Nb": 2.56}, "bulk": {"Nb–Nb": 2.86}}, "roomiest_hole's_radius_A": {"bicrystal": 2.22, "bulk": 1.85}}, "r²SCAN_sites": {"about": "The 12 most disturbed of the boundary's unlike sites, and then the bulk's.", "columns": ["element", "height_over_the_boundary_A", "in_each_repeat", "bonds", "shortest_bond_A", "mean_bond_A", "voronoi_volume_A3", "bader_charge_e"], "rows": [["Nb", 0.54, 1, 14, 2.6, 3.16, 19.2, -0.16], ["Nb", -0.41, 1, 12, 2.76, 2.99, 18.7, -0.03], ["Nb", -0.35, 1, 12, 2.63, 2.96, 17.8, -0.1], ["Nb", -1.25, 1, 14, 2.62, 3.13, 18.8, -0.1], ["Nb", -0.34, 1, 12, 2.73, 2.93, 17.5, -0.11], ["Nb", 1.02, 1, 14, 2.71, 3.15, 19.4, -0.03], ["Nb", 0.84, 1, 15, 2.56, 3.21, 19.5, 0.08], ["Nb", -0.21, 1, 13, 2.59, 3.02, 17.6, -0.08], ["Nb", 0.94, 1, 15, 2.61, 3.2, 19.8, 0.07], ["Nb", -1.41, 1, 15, 2.6, 3.2, 20.4, 0.25], ["Nb", 0.66, 1, 15, 2.62, 3.14, 19.4, 0.24], ["Nb", 0.4, 1, 13, 2.65, 3.09, 18.4, -0.18], ["Nb", "bulk", null, 14, 2.86, 3.05, 18.0, 0.0]]}, "r²SCAN_other_forms": [{"repeat_in_coincidence_cells": 2, "boundary_energy_J_m2": 1.357, "excess_volume_A3_per_A2": 0.2}, {"repeat_in_coincidence_cells": 1, "boundary_energy_J_m2": 1.365, "excess_volume_A3_per_A2": 0.24}], "r²SCAN_structure": {"about": "The relaxed bicrystal, in Cartesian Å. One boundary lies at z = 12.89, and the other at about 0.", "cell": [[13.486, 6.675, 0.0], [-2.697, 6.675, 0.0], [0.0, 0.0, 25.787]], "atoms": ["Nb 0.02 3.29 0.40", "Nb 3.70 6.59 0.54", "Nb 3.09 3.64 0.66", "Nb 11.97 6.32 0.84", "Nb 7.72 10.16 0.94", "Nb 6.66 7.36 1.02", "Nb 1.46 1.04 1.45", "Nb 5.65 4.63 1.57", "Nb 11.09 11.29 2.01", "Nb 9.71 8.27 2.03", "Nb 1.77 8.32 2.11", "Nb 0.54 5.38 2.11", "Nb 8.44 5.37 2.20", "Nb 4.55 9.07 2.32", "Nb 12.39 8.91 2.71", "Nb 3.05 5.90 3.08", "Nb 11.01 5.89 3.18", "Nb 1.68 2.98 3.29", "Nb 6.99 9.58 3.37", "Nb 5.67 6.64 3.56", "Nb -2.42 6.70 3.75", "Nb 4.42 3.65 4.00", "Nb 9.68 10.29 4.07", "Nb 0.36 7.33 4.32", "Nb 8.33 7.30 4.33", "Nb 7.04 4.35 4.60", "Nb -0.98 4.38 4.68", "Nb 3.04 8.07 4.99", "Nb 11.05 8.09 5.02", "Nb 1.70 5.03 5.31", "Nb 9.65 5.06 5.33", "Nb 5.65 8.69 5.61", "Nb 0.33 2.05 5.67", "Nb 4.40 5.70 6.00", "Nb 9.73 12.40 6.00", "Nb 8.34 9.41 6.31", "Nb 3.08 2.74 6.34", "Nb -0.96 6.41 6.65", "Nb 7.04 6.42 6.71", "Nb 11.13 10.10 7.00", "Nb 5.76 3.39 7.04", "Nb 9.68 7.09 7.31", "Nb 1.75 7.08 7.35", "Nb 0.36 4.12 7.65", "Nb 5.68 10.79 7.67", "Nb 12.46 7.81 7.93", "Nb 4.39 7.77 8.02", "Nb 8.37 11.47 8.25", "Nb 3.11 4.81 8.40", "Nb 1.76 1.84 8.60", "Nb 7.05 8.46 8.74", "Nb 11.11 12.17 8.90", "Nb 5.75 5.52 9.11", "Nb 9.72 9.22 9.19", "Nb 4.47 2.51 9.41", "Nb 0.41 6.20 9.60", "Nb 8.22 6.18 9.92", "Nb 4.37 9.81 9.99", "Nb 11.02 6.86 10.09", "Nb -1.17 3.18 10.10", "Nb 3.16 6.84 10.42", "Nb 1.80 3.91 10.59", "Nb 7.09 10.51 10.60", "Nb 0.47 0.91 10.75", "Nb 9.63 11.43 11.33", "Nb 5.77 7.86 11.48", "Nb 4.69 4.70 11.55", "Nb 3.12 1.61 11.60", "Nb 8.95 8.44 11.64", "Nb -1.02 5.30 11.86", "Nb 7.63 4.16 12.49", "Nb 3.06 8.80 12.50", "Nb 12.03 7.69 12.54", "Nb 9.85 5.91 12.55", "Nb 1.78 5.98 12.57", "Nb 0.48 3.14 12.68", "Nb 10.77 10.06 13.30", "Nb 7.09 6.76 13.44", "Nb 7.69 9.71 13.56", "Nb -1.18 7.03 13.74", "Nb 3.07 3.19 13.83", "Nb 4.13 5.99 13.91", "Nb 9.33 12.31 14.34", "Nb 5.14 8.73 14.47", "Nb -0.30 2.06 14.90", "Nb 1.08 5.08 14.93", "Nb 9.02 5.03 15.00", "Nb 10.24 7.97 15.00", "Nb 2.35 7.98 15.09", "Nb 6.24 4.28 15.22", "Nb -1.60 4.44 15.60", "Nb 7.74 7.45 15.97", "Nb -0.23 7.46 16.08", "Nb 9.11 10.37 16.19", "Nb 3.80 3.77 16.27", "Nb 5.12 6.71 16.46", "Nb 13.21 6.65 16.65", "Nb 6.37 9.70 16.89", "Nb 1.11 3.06 16.96", "Nb 10.43 6.02 17.22", "Nb 2.46 6.05 17.22", "Nb 3.75 9.00 17.49", "Nb 11.77 8.97 17.57", "Nb 7.75 5.28 17.88", "Nb -0.26 5.26 17.91", "Nb 9.09 8.32 18.21", "Nb 1.14 8.29 18.22", "Nb 5.13 4.66 18.51", "Nb 10.46 11.30 18.57", "Nb 6.39 7.65 18.89", "Nb 1.05 0.95 18.90", "Nb 2.45 3.94 19.20", "Nb 7.71 10.61 19.24", "Nb 11.75 6.94 19.54", "Nb 3.75 6.93 19.60", "Nb -0.34 3.25 19.90", "Nb 5.03 9.96 19.94", "Nb 1.10 6.26 20.21", "Nb 9.04 6.27 20.25", "Nb 10.43 9.23 20.54", "Nb 5.11 2.57 20.56", "Nb -1.67 5.54 20.83", "Nb 6.40 5.58 20.91", "Nb 2.42 1.88 21.15", "Nb 7.68 8.54 21.29", "Nb 9.03 11.51 21.50", "Nb 3.74 4.89 21.64", "Nb -0.32 1.18 21.79", "Nb 5.04 7.83 22.00", "Nb 1.07 4.13 22.08", "Nb 6.32 10.84 22.31", "Nb 10.38 7.15 22.50", "Nb 2.57 7.17 22.81", "Nb 6.42 3.54 22.88", "Nb -0.23 6.49 22.98", "Nb 11.96 10.17 23.00", "Nb 7.63 6.51 23.31", "Nb 8.99 9.44 23.48", "Nb 3.70 2.84 23.49", "Nb 10.32 12.44 23.65", "Nb 1.16 1.92 24.23", "Nb 5.02 5.49 24.37", "Nb 6.10 8.65 24.45", "Nb 7.67 11.74 24.50", "Nb 1.84 4.91 24.53", "Nb 11.81 8.06 24.75", "Nb 3.16 9.19 25.38", "Nb 7.73 4.55 25.40", "Nb -1.24 5.66 25.44", "Nb 0.94 7.44 25.45", "Nb 9.01 7.37 25.46", "Nb 10.31 10.21 25.58"]}, "notes_on_the_results": {"doubts": ["Few or none of the search's random starts led straight to this form, so a lower one may well exist.", "The grains are distorted even in their middles (an atom's neighbours lie up to 0.15 Å from their places), so the two boundaries interact. ", "Its other forms may differ from it only in their grains' thickness."]}, "run_times": ["search for the boundary's low forms, on the learned potential NEP89 (in LAMMPS) and the learned potential PET-MAD, 2 runs: 637 to 844 s each on 16 vCPUs (AMD EPYC).", "r²SCAN relaxation of the bulk, in our DFT code (1 atoms): 16 s on 16 vCPUs (AMD EPYC).", "r²SCAN relaxation of one form of the boundary, with single points of it and of the perfect crystal, in our DFT code, 2 runs (152 atoms): 661 to 1,409 s each on 32 vCPUs (AMD EPYC 9755, Intel Xeon).", "r²SCAN relaxation of one form of the boundary, with single points of it and of the perfect crystal, in our DFT code, 3 runs (78 atoms): 463 to 741 s each on 16 vCPUs (AMD EPYC, Intel Xeon).", "r²SCAN relaxation of one form of the boundary, with single points of it and of the perfect crystal, in our DFT code, 2 runs (152 atoms): 35 to 41 s each on one H100.", "r²SCAN single points of the bicrystal and the perfect crystal, in our DFT code, 3 runs (78 to 152 atoms): 63 to 85 s each on one H100.", "search for the weakest cut, on the learned potential PET-MAD (152 atoms): 141 s on 16 vCPUs (AMD EPYC).", "r²SCAN relaxation and single point of the cleaved cell, in our DFT code, 3 runs (42 to 152 atoms): 31 to 113 s each on one H100.", "PBEsol relaxation of the bulk, in our DFT code (1 atoms): 12 s on 16 vCPUs (AMD EPYC).", "PBEsol single points of the bicrystal and the perfect crystal, in our DFT code (152 atoms): 46 s on one H100.", "PBEsol single point of the cleaved cell, in our DFT code (152 atoms): 36 s on one H100.", "RPBE relaxation of the bulk, in our DFT code (1 atoms): 12 s on 16 vCPUs (AMD EPYC).", "RPBE single points of the bicrystal and the perfect crystal, in our DFT code (152 atoms): 56 s on one H100.", "RPBE single point of the cleaved cell, in our DFT code (152 atoms): 39 s on one H100.", "search for the perfect crystal's weakest flat cut, on the learned potential PET-MAD (42 atoms): 20 s on 8 vCPUs (AMD EPYC)."]}